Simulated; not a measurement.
{"material": "amorphous Fe₈₄B₁₀Co₆", "nominal_atomic_percent": {"B": 10.0, "Co": 6.0, "Fe": 84.0}, "how_its_cells_were_made": "The learned potential PET-OMat-S 1.0 cooled 4 melts of about 100 atoms (starting temperature 2400 to 2600 K) at 66 to 70 K/ps, with its pressure corrected to DFT's, to 45% of their starting temperature, and then to 300 K in a few ps. VASP, in r²SCAN at one k-point, with collinear spin from a ferromagnetic start, then relaxed each glass's atoms and volume at 0 K. So fast a quench leaves more disorder than a real glass has, and the composition may really crystallise or unmix.", "cell": "Number 3 of 4. One cell's values scatter about the glass's.", "atoms_in_the_cell": {"B": 10, "Co": 6, "Fe": 84}, "structure": {"method": "A learned potential's quench, relaxed in r²SCAN by VASP.", "cubic_cell_side_angstrom": 10.422, "positions_angstrom": {"B": [[7.88, 1.37, 8.4], [1.01, 3.28, 10.38], [8.94, 8.57, 6.92], [8.43, 3.88, 8.47], [5.77, 4.35, 2.8], [6.42, 7.46, 4.05], [6.16, 7.39, 1.13], [9.5, 0.08, 3.64], [2.73, 2.9, 6.18], [4.92, 10.24, 0.52]], "Co": [[2.91, 3.86, 0.06], [2.7, 8.3, 2.71], [6.6, 3.29, 5.1], [1.54, 9.56, 8.79], [6.98, 4.94, 9.4], [5.87, 6.42, 5.79]], "Fe": [[1.1, 4.55, 1.87], [3.92, 10.21, 8.87], [1.9, 1.51, 9.51], [7.64, 3.15, 2.57], [4.58, 4.83, 4.54], [5.13, 6.46, 2.69], [3.7, 4.49, 2.08], [9.05, 6.01, 8.78], [8.73, 2.39, 6.73], [6.45, 9.0, 5.48], [5.42, 8.93, 2.98], [9.43, 8.99, 1.51], [4.81, 3.71, 9.15], [7.13, 5.35, 1.3], [9.97, 2.46, 9.02], [2.41, 3.72, 4.08], [2.14, 9.57, 4.65], [0.21, 0.64, 5.22], [0.45, 5.25, 4.46], [0.94, 0.03, 2.6], [7.5, 9.69, 8.02], [10.14, 4.44, 7.42], [6.19, 1.19, 1.54], [5.64, 3.5, 0.9], [9.92, 6.7, 6.55], [7.75, 9.44, 3.51], [2.66, 10.16, 0.65], [7.63, 2.64, 10.23], [8.56, 0.87, 2.02], [8.34, 0.19, 10.09], [9.7, 8.48, 9.06], [7.78, 7.5, 10.22], [4.92, 5.95, 0.11], [6.86, 9.41, 1.15], [7.96, 7.31, 2.45], [1.93, 5.01, 6.37], [1.3, 7.09, 8.04], [3.16, 5.49, 8.73], [0.23, 0.14, 0.16], [8.89, 4.09, 4.95], [9.91, 0.4, 7.91], [3.79, 0.26, 2.76], [0.07, 2.68, 3.47], [7.46, 7.38, 7.57], [6.11, 0.8, 4.03], [2.04, 3.36, 8.13], [5.99, 1.01, 9.38], [2.04, 0.83, 6.91], [4.13, 1.88, 7.76], [2.84, 8.89, 6.91], [0.96, 5.21, 9.59], [6.43, 0.94, 6.6], [5.45, 6.17, 8.2], [10.12, 8.6, 4.26], [4.39, 4.24, 6.83], [2.34, 1.47, 4.4], [0.48, 9.06, 6.6], [3.4, 7.8, 9.19], [4.26, 8.32, 0.93], [3.57, 6.64, 6.69], [0.66, 2.87, 5.9], [8.35, 1.7, 4.38], [9.34, 4.31, 0.08], [8.23, 7.23, 5.04], [2.57, 6.36, 0.95], [2.11, 2.16, 1.81], [5.83, 8.67, 9.58], [0.61, 7.08, 2.69], [8.56, 10.14, 5.68], [2.67, 6.07, 3.59], [10.08, 2.34, 1.12], [1.6, 7.33, 5.3], [4.07, 1.72, 0.36], [1.24, 8.28, 0.43], [7.63, 5.04, 6.76], [6.58, 3.02, 7.76], [7.1, 5.4, 3.9], [4.32, 10.31, 5.61], [9.91, 6.62, 0.66], [4.5, 2.25, 5.37], [4.19, 7.94, 4.78], [5.14, 8.5, 7.31], [4.67, 2.57, 3.05], [9.26, 5.1, 2.65]]}}, "density": {"method": "The volume that VASP's r²SCAN gave after the learned potential's quench.", "known_error": "Against 31 measured amorphous metals it was 3% high on average, and its root-mean-square error in a change was 9%.", "g_per_cm3": 7.56}}